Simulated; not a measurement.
{"formula": "CoSe2", "space_group": "Pnnm", "property": "dilute substitutional solute", "of": {"solute": "Cu"}, "method": {"name": "r²SCAN supercell, relaxed in a fixed cell and corrected for its strain", "program": "dft", "known_error": "In pure non-magnetic metals, plain r²SCAN missed 22 measured heats of solution by 0.13 eV on average and up to 0.5, 32 changes of volume by 0.6 Å³ and up to 3.8, with transition metals' the worst, and 18 bindings with a vacancy by 0.07 eV and up to 0.2, and all three heats at saturation were 0.3 to 0.7 eV too high; no compound was checked; no magnet was checked in this functional."}, "notes": ["One atom of Cu took the place of one of Co or Se in a ferromagnetic supercell of 48 atoms that repeats every 9.7 Å, and the atoms were relaxed in the fixed cell. Each of two unlike sites was calculated.", "The remaining notes are on the crystal's structure and ground state.", "Without a U, r²SCAN can turn an insulating sulfide or selenide with moments into a metal, as r²SCAN did GaV₄S₈ in our tests, though most such metals had no gap in HSE06 either.", "r²SCAN can give a metal moments that are too large, or that the real one lacks, and can choose the wrong order."], "values": {"replaces": "Co", "heat_of_solution_from_its_element_eV": -0.19, "chemical_potential_of_the_replaced_atom_for_that_heat_from_its_element_eV": -1.01, "heat_of_solution_at_saturation_eV": 0.33, "change_of_volume_Å3_per_solute_atom": 5.6, "solute_moment_μB": -0.2}, "structure": {"cell": {"a": 4.859, "b": 5.875, "c": 3.659}, "sites": [["Co", "2a", 0, 0, 0], ["Se", "4g", 0.2055, 0.3749, 0]], "relaxed_in": "r²SCAN", "starting_structure": "a calculated one from the Materials Project"}, "ground_state": {"method": "r²SCAN", "program": "dft", "energy_above_hull_meV_per_atom": 0, "magnetic_order": "ferromagnetic"}, "notes_on_the_results": {"notes": ["Its heat of solution on Co is −0.19 eV, counted from fcc Cu (space group Fm-3m), so dissolving it gives off heat. That is for the growth of the host that favours the solute most, with a chemical potential, counted from the element at 0 K, of −1.01 eV for Co, in equilibrium with elemental Se. The heat would be 1.58 eV on Se, in the growth that favours each. So those differences needn't be site preferences. The Cu prefers the site of Co to that of Se by 2.09 eV where the host is grown poorest in Co, and the site of Co to that of Se by 1.12 eV where it is poorest in Se. At saturation the heat on Co is 0.33 eV, with chemical potentials, counted from the elements at 0 K, of −0.52 eV for Cu and −1.01 eV for Co, in equilibrium with elemental Se and solid CuCo₂Se₄ (structure by analogy). That heat depends on how stable solid CuCo₂Se₄ really is, for which only a predicted structure was used. The higher the heat at saturation, the less dissolves.", "With the Cu on Co, relaxing moves the nearest atoms: 6 Se by 0.08 Å outwards. The Cu stays on the site, and as nearest neighbours has 6 Se at 2.51 Å. By the cell's stress and the host's bulk modulus, each atom of Cu would swell the crystal by 5.6 Å³, or 32% of a mean atom's volume. The Cu has a moment of 0.17 μB, against the host's. It changes the crystal's net moment by −2.00 μB.", "On Se the Cu would change the volume by −6.6 Å³, has next to no moment, and has 1 Se at 2.32 Å and 3 Co at 2.40 to 2.67 Å.", "No site between the atoms was calculated. Each cell was relaxed again after the Cu had been pushed 0.3 Å off its place, so that no symmetry could hold it. That gained no more than 0.02 eV. A lower form may still have been missed. Zero-point motion and the entropy of vibrations are left out."]}, "run_times": {"this_property": ["Choice of a supercell: 3 s on 16 vCPUs (AMD EPYC).", "r²SCAN single point, 9 runs (spin-polarised): from 16 s (6 atoms, 1,536 k-points) to 6.5 min (48 atoms, 192 k-points) on 16 vCPUs (AMD EPYC), summing to 15 min.", "r²SCAN relaxation in a fixed cell, 6 runs (48 atoms, 3×3×3 k-mesh, spin-polarised): from 55 s (4 steps) to 4.8 min (10 steps) on 16 vCPUs (AMD EPYC), summing to 15 min.", "Together these used 7.9 vCPU-hours.", "Its runs, timed or not, include those on the perfect crystal, but not any shared ones behind its elements' energies and its competing phases."]}}